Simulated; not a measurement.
{"formula": "CaCe3P4", "space_group": "Cmmm", "property": "electric field gradients and quadrupole couplings", "method": {"name": "r²SCAN", "program": "dft", "known_error": "In our tests on 74 crystals, none a known magnet or with a U, 83 quadrupole couplings lay typically 10% from the measured ones, but small ones can be far off, and in four salts with nearly degenerate d orbitals Fe's Mössbauer splittings were mostly 1.6 to 3 times too large."}, "notes": ["The gradients are for atoms at rest. Vzz is the tensor's principal value of largest size. A coupling is the size of eQVzz/h, for the isotope's tabulated quadrupole moment Q (Stone, IAEA, INDC(NDS)-0833, 2021). A site's number counts its element's sites in the structure's order.", "Spin–orbit coupling is left out, which can move the gradients at and beside Ce. In our tests it moved some heavy elements' by next to nothing, and Bi's in Bi₂Se₃ by over half.", "The gradients are those of the magnetic state, whose order, uneven filling of the orbitals or slight distortion can give a site a gradient or an asymmetry that the structure's symmetry forbids. Where it makes a site's atoms differ, the largest is given. An NQR line leaves out the hyperfine field of that order, which would split it.", "The remaining notes are on the crystal's structure and ground state.", "r²SCAN leaves the 4f electron of trivalent Ce at the Fermi level, which can make an insulator a metal. A partly filled 4f shell has several states in r²SCAN, and a calculation can end in one that is up to 0.1 eV per atom above the lowest.", "r²SCAN can give a metal moments that are too large, or that the real one lacks, and can choose the wrong order."], "caution": "Some of these results are doubtful; see the notes after them.", "values": {"sites": {"Ca": {"Vzz_1e21_V_per_m2": 0.25, "asymmetry": 0.48, "Vzz_axis": "along c", "isotope": "43Ca", "quadrupole_coupling_size_MHz": 0.247, "highest_NQR_line_MHz": 0.052}, "Ce1": {"Vzz_1e21_V_per_m2": null}, "Ce2": {"Vzz_1e21_V_per_m2": null}, "P1": {"Vzz_1e21_V_per_m2": -0.42, "asymmetry": 0.59}, "P2": {"Vzz_1e21_V_per_m2": 0.28, "asymmetry": 0.39}}}, "structure": {"cell": {"a": 8.321, "b": 11.75, "c": 4.171}, "sites": [["Ca", "2a", 0, 0, 0], ["Ce", "2b", 0.5, 0, 0], ["Ce", "4f", 0.25, 0.25, 0.5], ["P", "4h", 0.2587, 0, 0.5], ["P", "4i", 0, 0.2532, 0]], "relaxed_in": "r²SCAN", "starting_structure": "a calculated one from the Alexandria database"}, "ground_state": {"method": "r²SCAN", "program": "dft", "energy_above_hull_meV_per_atom": 5, "magnetic_order": "ferromagnetic", "kind_of_order_is_decided_in_this_method": false}, "notes_on_the_results": {"notes": ["In 10²¹ V/m², Vzz comes out as −1.92 (asymmetry 0.18) at Ce1 and −2.16 (asymmetry 0.63) at Ce2. That isn't given as a value, since the f shell may be partly filled, and this calculation can't be relied on for which of its orbitals are filled.", "At P1 and P2, a coarser mesh of k-points may change the gradient by up to a quarter, or by 0.04 × 10²¹ V/m² where it is small.", "The remaining notes are on the crystal's structure and ground state.", "The magnetic order is undecided, since the lowest states are too close to rank with confidence."]}, "run_times": {"this_property": ["r²SCAN single point with electric field gradients, 2 runs (8 atoms, spin-polarised): 2.5 min (960 k-points) and 4.4 min (2,000 k-points) on 16 vCPUs (Intel Xeon)."]}}